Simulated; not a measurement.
{"formula": "ScWRu2", "space_group": "P4/mmm", "property": "plasma frequency and Fermi velocity", "method": {"name": "r²SCAN", "program": "The DFT code and BoltzTraP2 26.3.1", "known_error": "In our tests on 28 metals, its plasma frequencies missed the measured ones by 13% in the median and were mostly too high, most of all in the magnets Fe and FeSn, at 1.7 and 2.6 times the measured."}, "notes": ["BoltzTraP2 interpolated the bands from 726 irreducible k-points. The sums over the Fermi surface are at 300 K, without spin–orbit coupling. The plasma frequency is Drude's, unscreened. All electrons are taken to have one mean free path λ, which isn't calculated. Correlations that make electrons heavier are left out."], "values": {"plasma_frequency_eV": 4.07, "rms_fermi_velocity_1e5_m_per_s": 3.59, "resistivity_times_mean_free_path_1e-16_ohm_m2": 12.2, "lowest_plasma_frequency_eV": 2.57, "highest_plasma_frequency_eV": 4.64, "resistivity_times_mean_free_path_along_best_axis_1e-16_ohm_m2": 9.85, "resistivity_times_mean_free_path_along_worst_axis_1e-16_ohm_m2": 23.7}, "structure": {"cell": {"a": 3.097, "c": 6.43}, "sites": [["Sc", "1a", 0, 0, 0], ["W", "1b", 0, 0, 0.5], ["Ru", "2h", 0.5, 0.5, 0.2589]], "relaxed_in": "r²SCAN", "starting_structure": "a calculated one from the Alexandria database"}, "ground_state": {"method": "r²SCAN", "program": "dft", "energy_above_hull_meV_per_atom": 96, "magnetic_order": "none"}, "notes_on_the_results": {"notes": ["The plasma frequency is 4.64 eV in the ab plane and 2.57 along c, with a root mean square of 4.07. On their own k-mesh, these sums have 0.76 states per eV and atom at the Fermi level.", "The resistivity times λ is 9.85 × 10⁻¹⁶ Ω m² in the ab plane and 23.7 along c, with a harmonic mean of 12.2."]}, "run_times": {"this_property": ["r²SCAN single point with band energies, 5 runs (4 atoms, 726 k-points): from 11 s (bands at 126 k-points) to 16 s (bands at 726 k-points) on 4 vCPUs, summing to 68 s.", "BoltzTraP2, band interpolation and Boltzmann transport, 3 runs (4 atoms, 5 bands): from 7 s (126 irreducible k-points) to 11 s (726 irreducible k-points) on 4 vCPUs (AMD EPYC), summing to 25 s.", "Together these used 6.2 vCPU-minutes."]}}